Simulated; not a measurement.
{"formula": "PbMgCdCl6", "space_group": "P-31c", "property": "refractive index and optical absorption", "method": {"name": "r²SCAN with spin–orbit coupling, by independent particles, with the shift that would give HSE06's gap without the coupling, and without excitons, local fields or phonons", "program": "dft", "known_error": "In our tests it missed 15 measured gaps of compounds of Tl, Pb or Bi by 0.4 eV on average, mostly too low, and eight refractive indices were 4% too high."}, "notes": ["Each transition is smeared by 0.1 eV, which limits how well an onset is placed.", "In our tests on five halides of Tl or Pb, HSE06's gap with the coupling was 0.4 to 1.0 eV narrower than the measured one.", "The remaining notes are on the crystal's structure and ground state.", "Without spin–orbit coupling, the gap in r²SCAN+rVV10 of a halide of Tl or Pb is typically about 10% too narrow.", "With spin–orbit coupling a gap in r²SCAN+rVV10 is usually too narrow, so it needn't be nearer the real one than the gap without."], "structure": {"cell": {"a": 6.607, "c": 12.296}, "sites": [["Pb", "2b", 0, 0, 0], ["Mg", "2c", "1/3", "2/3", 0.25], ["Cd", "2d", "2/3", "1/3", 0.25], ["Cl", "12i", 0.0136, 0.3687, 0.1326]], "relaxed_in": "r²SCAN+rVV10", "starting_structure": "a calculated one from the Alexandria database"}, "values": {"refractive_index_at_long_wavelengths": 1.91, "electronic_permittivity": 3.65, "refractive_index_at_589_nm": 1.97, "refractive_index_at_589_nm_by_polarisation": {"across c": 1.97, "along c": 1.96}, "birefringence_at_long_wavelengths": 0.011, "birefringence_at_589_nm": 0.01, "abbe_number": 22, "onset_of_direct_absorption_at_1_per_μm_eV": 4.1, "onset_above_band_gap_eV": 0.01, "onset_of_direct_absorption_at_10_per_μm_eV": 4.3, "direct_absorption_at_589_nm_per_μm": 0, "efficiency_of_an_ideal_solar_cell_0.5_μm_thick_by_direct_absorption_percent": 0.0}, "ground_state": {"method": "r²SCAN+rVV10", "program": "dft", "energy_above_hull_meV_per_atom": 27, "magnetic_order": "none"}, "notes_on_the_results": {"notes": ["Every transition is moved up by 0.56 eV, which without the coupling would make the least direct gap 4.91 eV, as in HSE06. The coupling narrows r²SCAN's least direct gap by 0.80 eV, to 3.54 eV, which the shift makes 4.10 eV. It narrows r²SCAN's band gap by 0.72 eV, and the same change turns the 4.82 eV in HSE06 into 4.10 eV.", "The polarisations' onsets lie close together: their spread, from where one reaches 1 per μm to where all do, is 0.01 eV.", "Up to 11 eV, the mean ε₂, smoothed by 0.1 eV, has peaks of 2.2 at 4.6 eV and 3.7 at 6.9 eV.", "Without the coupling, by the same functional and shift, absorption would reach 1 per μm at 4.91 eV, which is 0.09 eV above its band gap of 4.82 eV; the index at 589 nm would be 1.93; the Abbe number would be 26.9; a film's efficiency would be 0.0%."]}, "run_times": {"this_property": ["r²SCAN single point, 2 runs (18 atoms): 17 s (32 k-points) and 29 s (108 k-points) on 4 vCPUs (Intel Xeon).", "r²SCAN single point with band energies, 2 runs (18 atoms, 32 k-points): 8 s (bands at 37 k-points) and 9 s (bands at 31 k-points) on 16 vCPUs (Intel Xeon).", "r²SCAN single point with band energies, 4 runs (18 atoms, 32 k-points): from 16 s (bands at 15 k-points) to 23 s (bands at 11 k-points) on 4 vCPUs (Intel Xeon), summing to 77 s.", "HSE06 single point with band energies (18 atoms, 12 k-points, bands at 5 k-points): 34 s on 16 vCPUs (Intel Xeon).", "r²SCAN+SOC single point with band energies (18 atoms, 32 k-points, with a search for the band edges over many further k-points): 23 s on 16 vCPUs (Intel Xeon).", "r²SCAN+SOC single point with independent-particle optics (18 atoms, 75 k-points, 2,025-point k-mesh for the optics, 340 bands): 22 min on 16 vCPUs (Intel Xeon).", "r²SCAN single point with independent-particle optics (18 atoms, 75 k-points, 2,025-point k-mesh for the optics, 170 bands): 88 s on 16 vCPUs (Intel Xeon).", "r²SCAN single point with independent-particle optics (18 atoms, 48 k-points, 170 bands, k·p interpolation between the k-points): 64 s on 4 vCPUs (Intel Xeon).", "Together these used 6.9 vCPU-hours."]}}